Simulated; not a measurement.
{"formula": "BaCu2(PO4)2", "space_group": "P-1", "property": "magnetic ordering temperature, exchange couplings and magnons", "method": {"name": "r²SCAN+U (U = 3 eV on Cu) fit to collinear orders' energies, with a classical Monte Carlo", "program": "The DFT code and UppASD 6.0.2", "known_error": "Our tests had too few crystals with such spins to give its error."}, "notes": ["These values belong to the calculated collinear order, which may well not be the real one, and another order would have others.", "The couplings are from the energies of collinear orders, with the relaxed crystal held. 17 runs were made, in cells of up to 26 atoms. The k-meshes have 36 to 75 points.", "Without a U, this fit gave KCuF₃ five times its measured temperature, so with spins on Cu its temperatures may be far too high.", "The model leaves out anisotropy, which can hold a collinear order against a small gain.", "The Curie–Weiss temperature is much rougher than an ordering temperature, and can have the wrong sign where couplings compete.", "A coupling's neighbours are the number of such pairs that an atom of its first site has, on average.", "With the same couplings, quantum spins S would have mean-field and Curie–Weiss temperatures (S + 1)/S times as large as these classical ones.", "With a U the couplings and magnons may still be too strong. Classical spins order too low, which can hide that in the temperature.", "The remaining notes are on the crystal's structure and ground state.", "In our tests on ten oxides and oxychlorides of divalent Cu, the gap in r²SCAN with a U missed measured ones by 0.4 eV on average, and was from 1.0 too narrow to 0.4 too wide.", "r²SCAN+U can choose the wrong magnetic order, or give one to a crystal that really has none.", "With a U, an order of the d orbitals can distort a crystal far more than it really does."], "caution": "Some of these results are doubtful; see the notes after them.", "structure": {"cell": {"a": 4.758, "b": 4.821, "c": 8.106, "alpha": 87.58, "beta": 75.4, "gamma": 63.53}, "sites": [["Ba", "1a", 0, 0, 0], ["Cu", "2i", 0.3281, 0.8142, 0.4903], ["P", "2i", 0.1768, 0.3987, 0.2751], ["O", "2i", 0.1442, 0.7193, 0.326], ["O", "2i", 0.1581, 0.6036, 0.668], ["O", "2i", 0.3, 0.3355, 0.0826], ["O", "2i", 0.4228, 0.135, 0.3609]], "relaxed_in": "r²SCAN+U (U = 3 eV on Cu)", "starting_structure": "a calculated one from the Open Quantum Materials Database"}, "values": {"neel_temperature_K": null, "mean_field_temperature_K": null, "curie_weiss_temperature_K": -15, "model_keeps_the_order": false, "magnon_bandwidth_meV": null, "mean_spins_with_what_they_induce_μB": {"Cu": 1.0}, "chief_couplings": [{"pair": "Cu–Cu", "distance_Å": 2.75, "neighbours": 1, "spins": "opposed", "J_meV": -1.06}, {"pair": "Cu–Cu", "distance_Å": 2.79, "neighbours": 1, "spins": "opposed", "J_meV": -0.75}, {"pair": "Cu–Cu", "distance_Å": 2.95, "neighbours": 1, "spins": "opposed", "J_meV": 1.15}, {"pair": "Cu–Cu", "distance_Å": 4.76, "neighbours": 2, "spins": "parallel", "J_meV": 0.15}, {"pair": "Cu–Cu", "distance_Å": 4.82, "neighbours": 2, "spins": "parallel", "J_meV": 0.07}, {"pair": "Cu–Cu", "distance_Å": 5.04, "neighbours": 2, "spins": "parallel", "J_meV": -0.02}, {"pair": "Cu–Cu", "distance_Å": 5.21, "neighbours": 1, "spins": "opposed", "J_meV": -3.74}]}, "ground_state": {"method": "r²SCAN+U", "program": "dft", "energy_above_hull_meV_per_atom": 1, "magnetic_order": "antiferromagnetic"}, "notes_on_the_results": {"notes": ["They are fitted to E = −Σ J e·e over pairs of unit vectors, so a positive J favours parallel spins. There are 8 couplings, out to 8.0 Å, which take in those of longer bonds. Of the couplings, 1 is too small to tell from none, and taken as none. The fit has no separate term for 5 bonds within that reach, the shortest at 5.77 Å, so their couplings are either missing or taken in by others. The fit misses the energies by 0.00 meV per spin, where those energies span 5.2 meV per spin. One of the orders lies 0.29 meV per spin below the calculated order.", "All of one atom's couplings add up to: Cu +4.81 meV. In such a sum each counts as positive where it favours this order. In the model, parallel spins lie 4.4 meV per spin above this order, with the structure held.", "Cooled in UppASD, the model ends in a spiral or canted state, 0.36 meV per spin below this order. That gain is 13.1% of the cooled state's energy. In that state the Cu–Cu pairs at 2.79 Å that are opposed in this order have a mean cosine of −0.01, and the Cu–Cu pairs at 2.95 Å that are opposed in this order have a mean cosine of +0.70.", "In a classical Monte Carlo (UppASD) the cooled state orders at 3.3 K, against 21 K in mean field. Since that state isn't the collinear order that was calculated, neither of its temperatures is given as a value. In one direction its order has next to no stiffness, since its layers or chains are hardly coupled or since couplings cancel, and a lone layer or chain of such spins never quite orders. So the Monte Carlo's figure is only an estimate: the temperature at which the order spreads across the finite sample that was simulated, or across one of its layers. Whether and where the real crystal orders would depend on its anisotropy and on quantum fluctuations, which are left out.", "The remaining notes are on the crystal's structure and ground state.", "The crystal's relaxation began in space group R-3 with 13 atoms in the primitive cell, and didn't keep that symmetry."]}, "run_times": {"this_property": ["r²SCAN+U single point, 17 runs (spin-polarised): from 8 s (13 atoms, 75 k-points) to 16 s (26 atoms, 36 k-points) on 16 vCPUs, summing to 3.3 min.", "UppASD, classical Heisenberg Monte Carlo temperature scan with the model's ground state (2 spins and 10 couplings per cell, supercells of some thousands of spins): 26 s on 16 vCPUs (Intel Xeon).", "Together these used 60 vCPU-minutes."]}}